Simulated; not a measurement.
{"formula": "C14H10Br3N5O4", "space_group": "P-1", "property": "relaxed structure and formation energy", "method": {"name": "r²SCAN+rVV10", "program": "dft", "known_error": "On molecular and organic crystals with hydrogen in our tests, none with a Hubbard U, it put 14 formation energies 0.1 eV per atom below their measured enthalpies, and made volumes 5% too small, on average. Its competing phases and elements may have used any of our builds. Put on one zero, their energies agreed within 0.13 meV per atom in nine of ten, but about one magnetic run in fifty ended in another state."}, "notes": ["The hull is built from a list of measured and predicted phases of these elements, in the same method. Most of those were relaxed by a learned potential and then loosely by DFT, which in a few left the potential's cell as it was.", "The formation energy leaves out zero-point energy, which matters with so much hydrogen, and in our tests those of compounds rich in N–H bonds lay 0.06 to 0.19 eV per atom below their measured enthalpies.", "The cohesive energy is relative to free atoms, and not to free molecules.", "An organic compound can lie far above the hull and still keep, since its bonds change only over high barriers.", "The groups are judged by their atoms' distances, and leave out bonds to metals.", "A label such as C1 counts that element's sites, in the structure's order.", "The formation energy is relative to graphite, H₂ molecules, O₂ molecules, N₂ molecules and solid Br₂.", "Our list of phases has no other structure of this formula, so none was compared.", "In a crystal of molecules, the gap in r²SCAN+rVV10 was typically 35 to 45% narrower than by G₀W₀ in our tests."], "values": {"formation_energy_eV_per_atom": -0.239, "energy_above_hull_meV_per_atom": 245, "cohesive_energy_eV_per_atom": 4.99, "band_gap_eV": 2.39, "gap_is_direct": false, "least_direct_gap_eV": 2.42, "density_g_per_cm3": 2.12, "volume_Å3_per_atom": 12.0, "magnetic_order": "none", "covalent_groups_of_non_metals_per_formula_unit": {"C8H2Br3NO4": 1, "C6H8N4": 1}, "dimensions_of_bonding": 0, "is_polar": false, "nearest_neighbours_Å": {"H–N": 1.01, "C–H": 1.08, "C–O": 1.25, "C–N": 1.34, "C–C": 1.37, "C–Br": 1.9}, "neighbours": {"C1, C3 and C6": "2 C at 1.39 to 1.41 Å (122 to 123° apart) and 1 Br at 1.90 Å", "C2": "1 N at 1.36 Å and 2 C at 1.41 Å", "C4 and C5": "3 C at 1.39 to 1.51 Å", "C7 and C8": "2 O at 1.25 to 1.26 Å (127° apart) and 1 C at 1.51 Å", "C9, C10, C11 and C12": "1 H at 1.08 Å, 1 N at 1.37 Å and 1 C at 1.37 Å (N–C–C 107°)", "C13 and C14": "2 N at 1.34 Å and 1 C at 1.43 Å", "H1": "1 N at 1.01 Å, facing 1 O at 2.31 Å (N–H···O 134°)", "H2": "1 N at 1.01 Å, with 1 Br to the side at 2.57 Å (N–H···Br 110°)", "H3, H4, H7 and H8": "1 C at 1.08 Å", "H5, H6, H9 and H10": "1 N at 1.06 to 1.07 Å, facing 1 O at 1.55 to 1.59 Å (N–H···O 165 to 168°)", "O1, O2, O3 and O4": "1 C at 1.25 to 1.26 Å", "N1": "2 H at 1.01 Å (113° apart) and 1 C at 1.36 Å", "N2, N3, N4 and N5": "1 H at 1.06 to 1.07 Å and 2 C at 1.34 to 1.37 Å (C–N–C 109°)", "Br1, Br2 and Br3": "1 C at 1.90 Å"}, "lowest_mixture_of_other_formulas": [{"formula": "NH4Br", "space_group": "P-43m", "share_of_atoms": 0.375, "formation_energy_eV_per_atom": -0.6, "structure_is_from": "the Materials Project"}, {"formula": "C", "share_of_atoms": 0.333}, {"formula": "CO2", "space_group": "Pa-3", "share_of_atoms": 0.167, "formation_energy_eV_per_atom": -1.384, "structure_is_from": "the Materials Project"}, {"formula": "N2", "space_group": "P4_2/mnm", "share_of_atoms": 0.069, "formation_energy_eV_per_atom": -0.047, "structure_is_from": "the Materials Project"}, {"formula": "NH4Br3", "space_group": "Pnma", "share_of_atoms": 0.056, "formation_energy_eV_per_atom": -0.467, "structure_is_by_analogy": true}], "energy_above_that_mixture_meV_per_atom": 245}, "structure": {"cell": {"a": 8.903, "b": 9.135, "c": 11.31, "alpha": 89.59, "beta": 109.56, "gamma": 94.25}, "sites": [["C", "2i", 0.0084, 0.3082, 0.2805], ["C", "2i", 0.0492, 0.703, 0.9798], ["C", "2i", 0.0688, 0.2177, 0.1053], ["C", "2i", 0.096, 0.219, 0.2334], ["C", "2i", 0.1086, 0.6091, 0.7981], ["C", "2i", 0.1388, 0.6208, 0.9264], ["C", "2i", 0.1957, 0.5033, 0.7469], ["C", "2i", 0.2158, 0.1228, 0.3188], ["C", "2i", 0.225, 0.0116, 0.7242], ["C", "2i", 0.278, 0.6381, 0.3931], ["C", "2i", 0.3158, 0.9096, 0.6992], ["C", "2i", 0.3728, 0.5361, 0.3741], ["C", "2i", 0.4206, 0.1294, 0.6754], ["C", "2i", 0.4767, 0.7555, 0.3492], ["H", "2i", -0.0101, 0.7361, 0.1358], ["H", "2i", 0.1375, 0.6239, 0.1538], ["H", "2i", 0.1162, 1.0004, 0.7467], ["H", "2i", 0.1688, 0.6256, 0.4147], ["H", "2i", 0.2427, 0.2465, 0.7194], ["H", "2i", 0.284, 0.8719, 0.3692], ["H", "2i", 0.3074, 0.791, 0.7012], ["H", "2i", 0.3637, 0.4174, 0.3764], ["H", "2i", 0.4151, 0.4423, 0.6755], ["H", "2i", 0.4768, 0.0687, 0.3553], ["O", "2i", 0.1388, 0.3717, 0.7355], ["O", "2i", 0.1646, 0.9934, 0.3287], ["O", "2i", 0.315, 0.5531, 0.7202], ["O", "2i", 0.3562, 0.1782, 0.3706], ["N", "2i", 0.0791, 0.708, 0.1058], ["N", "2i", 0.2928, 0.1468, 0.7097], ["N", "2i", 0.3444, 0.7734, 0.3772], ["N", "2i", 0.4356, 0.9851, 0.6687], ["N", "2i", 0.4962, 0.6115, 0.348], ["Br", "2i", 0.0522, 0.3167, 0.4568], ["Br", "2i", 0.1984, 0.107, 0.0416], ["Br", "2i", 0.309, 0.52, 0.0355]], "relaxed_in": "r²SCAN+rVV10", "before_relaxation": {"source": "a measured one from the Crystallography Open Database", "space_group": "P-1", "cell": {"a": 9.053, "b": 9.204, "c": 11.525, "alpha": 90.26, "beta": 108.33, "gamma": 93.14}, "sites": [["C", "2i", 0.0087, 0.3066, 0.2784], ["C", "2i", 0.0465, 0.7061, 0.975], ["C", "2i", 0.069, 0.2148, 0.1059], ["C", "2i", 0.097, 0.2167, 0.2314], ["C", "2i", 0.1062, 0.6121, 0.7971], ["C", "2i", 0.1352, 0.6244, 0.9223], ["C", "2i", 0.1952, 0.5045, 0.7451], ["C", "2i", 0.2169, 0.1223, 0.3141], ["C", "2i", 0.2208, 0.0171, 0.7144], ["C", "2i", 0.2808, 0.641, 0.3862], ["C", "2i", 0.3132, 0.9147, 0.6932], ["C", "2i", 0.3745, 0.54, 0.3694], ["C", "2i", 0.4166, 0.1302, 0.6731], ["C", "2i", 0.4794, 0.7551, 0.3482], ["H", "2i", 0.019, 0.764, 0.131], ["H", "2i", 0.124, 0.64, 0.143], ["H", "2i", 0.1293, 0.9996, 0.7337], ["H", "2i", 0.1882, 0.6227, 0.404], ["H", "2i", 0.251, 0.232, 0.717], ["H", "2i", 0.285, 0.849, 0.361], ["H", "2i", 0.2967, 0.8143, 0.6954], ["H", "2i", 0.3586, 0.4396, 0.3727], ["H", "2i", 0.423, 0.424, 0.671], ["H", "2i", 0.495, 0.054, 0.357], ["O", "2i", 0.1388, 0.3751, 0.7311], ["O", "2i", 0.1678, 0.9966, 0.3246], ["O", "2i", 0.3128, 0.5529, 0.7201], ["O", "2i", 0.3519, 0.1777, 0.3615], ["N", "2i", 0.0757, 0.7119, 0.0998], ["N", "2i", 0.2881, 0.1504, 0.7018], ["N", "2i", 0.3454, 0.7758, 0.3728], ["N", "2i", 0.4353, 0.9882, 0.668], ["N", "2i", 0.4984, 0.6136, 0.3461], ["Br", "2i", 0.0501, 0.3193, 0.4504], ["Br", "2i", 0.1974, 0.1049, 0.0414], ["Br", "2i", 0.3024, 0.5228, 0.0279]]}}, "measured": ["Measured at an unlisted temperature: a = 9.053 Å, b = 9.204 Å, c = 11.525 Å, α = 90.26°, β = 108.33° and γ = 93.14° (Zhang et al., Acta Crystallographica E, 2010; COD 2227805). The relaxed volume is 5.0% smaller. In the measured cell, the relaxed fractional coordinates put every atom but H within 0.12 Å of its measured place, and every H within 0.38 Å. A measured place of H is often rough, above all where it was found with X-rays, which hardly see H and put it too near the atom that it is bonded to."], "notes_on_the_results": {"notes": ["DFT reaches this structure both by itself and after a learned potential has taken the relaxation's first steps. No distortion of lower symmetry was looked for, except any that an order of spins or orbitals brings, so the crystal may be unstable against one.", "Its volume ends 5% smaller than in the measured structure from which it began. The calculation leaves out thermal and zero-point expansion.", "The strongest bonds, judged by their lengths, form separate C₈H₂O₄NBr₃ and C₆H₈N₄ groups, and the shortest contact between those is H–O at 1.55 Å. Between atoms other than H it is O–N at 2.60 Å.", "No moments survive from a start with parallel spins.", "The band gap is indirect, from the zone-boundary point k = (0.5, 0, −0.5) to the zone-boundary point k = (0.5, −0.5, 0). The least direct gap lies at the zone-boundary point k = (0.5, −0.5, 0). Here k is in the reciprocal axes of the conventional cell."]}, "run_times": {"relaxation_and_ground_state": ["The learned potential PET-MAD, first guess at the structure, which DFT may not use (72 atoms): 55 s on 4 vCPUs (AMD EPYC).", "r²SCAN+rVV10 single point, 2 runs (72 atoms, 12 k-points, spin-polarised): 21 to 25 s each on 16 vCPUs (Intel Xeon).", "r²SCAN+rVV10 relaxation, 4 runs (72 atoms): from 17 s (48 k-points, 2 steps) to 69 s (12 k-points, 12 steps) on 16 vCPUs, summing to 2.7 min.", "r²SCAN+rVV10 single point with band energies, 2 runs (72 atoms, 12 k-points): 46 s (bands at 46 k-points) and 60 s (bands at 83 k-points) on 16 vCPUs (Intel Xeon).", "Together these used 87 vCPU-minutes."]}}